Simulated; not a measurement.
{"formula": "Tl2CdSnSe4", "space_group": "I-42m", "property": "band gap", "method": {"name": "HSE06, without phonons or spin–orbit coupling, but for the values that name the coupling", "program": "dft", "known_error": "In our tests on 56 compounds of Tl, Pb or Bi, HSE06 without spin–orbit coupling missed the measured gap by 0.5 eV on average, and was usually too wide."}, "notes": ["The change that spin–orbit coupling makes to the gap is from HSE06 made self-consistent with it.", "In our tests on 16 gaps under 4 eV, HSE06 with the coupling was 0.2 eV narrower than measured on average, and it can be 1 eV narrower in an ionic crystal.", "Coordinates of k are in the reciprocal axes of the conventional cell."], "values": {"band_gap_eV": 1.11, "gap_type": "direct", "valence_top_at": "zone-boundary point k = (1, 0, 0)", "conduction_bottom_at": "zone-boundary point k = (1, 0, 0)", "least_direct_gap_eV": 1.11, "band_gap_with_spin_orbit_eV": 0.89, "least_direct_gap_with_spin_orbit_eV": 0.89}, "measured": ["Measured: band gap 1.39 eV (optical).", "Measured: band gap 1.32 eV (300 K, optical absorption)."], "structure": {"cell": {"a": 8.045, "c": 6.885}, "sites": [["Tl", "4c", 0, 0.5, 0], ["Cd", "2a", 0, 0, 0], ["Sn", "2b", 0, 0, 0.5], ["Se", "8i", 0.1739, 0.1739, 0.2655]], "relaxed_in": "r²SCAN+rVV10", "starting_structure": "a calculated one, made by putting other elements into a structure from the Materials Project or the Crystallography Open Database and relaxing it with the learned potential PET-OMat"}, "ground_state": {"method": "r²SCAN+rVV10", "program": "dft", "energy_above_hull_meV_per_atom": 0, "band_gap_eV": 0.92, "band_gap_with_spin_orbit_eV": 0.7, "magnetic_order": "none"}, "run_times": {"this_property": ["HSE06 single point with band energies, 2 runs (8 atoms): 15 s (3×3×3 k-mesh, bands at 1 k-point) and 47 s (4×4×4 k-mesh, bands at 2 k-points) on 16 vCPUs (Intel Xeon).", "HSE06+SOC single point with band energies (8 atoms, 3×3×3 k-mesh, bands at 1 k-point): 1.8 min on 16 vCPUs (Intel Xeon).", "Together these used 45 vCPU-minutes."]}}